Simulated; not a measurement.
{"formula": "Ag6Ga8Sn", "space_group": "R-3", "property": "optical response and colour of a metal", "method": {"name": "r²SCAN", "program": "dft", "known_error": "In our tests on 21 metals, its reflectance near 633 nm missed the measured one by 4 percentage points in the median, but by 19 to 28 in copper, TiN and AuAl₂, and in an earlier test by 38 in VN."}, "notes": ["The spectrum is that of independent particles, without local fields or spin–orbit coupling. The free electrons' damping isn't calculated, but taken as 0.1 eV. The transitions between bands are smeared by 0.1 eV, and their lifetimes, which would smooth peaks and dips, are left out.", "A reflectance is a flat surface's at normal incidence, and the colour is that of its mirror reflection in daylight. They and ε are means over polarisations. The film is free-standing and has that mean ε, and the sunlight is AM1.5G. The sphere is far smaller than the wavelength, and a value for a range is a mean over photon energy.", "r²SCAN puts the filled d bands of Ag too high, so any transitions from them begin too low, in a true metal by some tenths of an eV.", "The lowest plasmon is taken as the first energy at which ε₁ rises through zero with an ε₂ under 2, or under 5 if that zero is sharp. The strongest peak of energy loss can lie far higher. Over 8 eV ε₁ often grazes zero, so the plasmon can be many eV wide, and another zero could have counted. Its energy hasn't been tested against measurement.", "The remaining notes are on the crystal's structure and ground state.", "r²SCAN puts grey tin, the reference for Sn, about 0.1 eV per atom too far below white tin, the metal (against the real difference in Mehl et al., arXiv:2010.07168). So a metal's formation energy can be about 0.1 eV too high for each Sn atom, as our fit to measured intermetallics also finds, with a wide scatter. That changes its energy above the hull only where elemental Sn is a competing phase."], "structure": {"cell": {"a": 7.813, "c": 15.639}, "sites": [["Ag", "18f", 0.0416, 0.2335, 0.6446], ["Ga", "6c", 0, 0, 0.2133], ["Ga", "18f", 0.0049, 0.6759, 0.5245], ["Sn", "3a", 0, 0, 0]], "relaxed_in": "r²SCAN", "starting_structure": "a calculated one from the Alexandria database"}, "values": {"unscreened_plasma_energy_of_free_electrons_eV": 5.67, "least_unscreened_plasma_energy_over_polarisations_eV": 4.12, "polarisation_of_plasmon_and_onset": "across c", "lowest_plasmon_eV": 11.73, "interband_onset_eV": null, "reflectance_percent": {"450 nm": 78, "550 nm": 80, "633 nm": 81, "650 nm": 81}, "permittivity_at_633_nm": {"ε1": -30, "ε2": 23}, "interband_ε2": {"0.5 eV": 169, "0.75 eV": 106, "1 eV": 86, "1.25 eV": 62, "1.5 eV": 40, "2 eV": 22, "3 eV": 9.1, "5 eV": 3.6}, "plasmonic_quality_−ε1/ε2_at_633_nm": 1.3, "colour_CIELAB": {"L*": 92, "a*": 0, "b*": 2, "C*": 2}, "sunlight_absorbed_by_an_opaque_piece_percent": 19, "daylight_through_a_10_nm_film_percent": 16, "width_of_hyperbolic_range_eV": 0.0, "absorption_of_a_small_sphere_in_water_um2_per_um3": {"400 to 700 nm": 8.3, "700 to 1350 nm": 1.7}, "mean_interband_ε2_from_800_to_2500_nm": 85}, "ground_state": {"method": "r²SCAN", "program": "dft", "energy_above_hull_meV_per_atom": 88, "magnetic_order": "none"}, "notes_on_the_results": {"notes": ["The free electrons' plasma energy is 5.67 eV (6.3 across c and 4.1 along c). The plasmon is given for light polarised across c, where the crystal conducts best. With the transitions between bands, the lowest plasmon lies at 11.73 eV, where that polarisation's ε₁ rises through zero and ε₂, with the free electrons' part, is 0.83.", "For light polarised across c, the ε₂ of the transitions between bands is already over 1 at 0.3 eV, the lowest energy that is looked at, so no onset is given. A clear window, in which it stays under 1 just above the plasmon, is looked for only where the plasmon lies under 5 eV.", "At 633 nm, depending on the polarisation, it reflects 84% across c and 76% along c, a contrast of 8 points.", "The absorption of a small sphere of it in water has no strong, clear peak between 0.5 and 5 eV, but rises to 149 μm² per μm³ by 5 eV. The sphere's plasmon needs ε₁ near −3.5 and a small ε₂."]}, "run_times": {"this_property": ["r²SCAN single point with independent-particle optics (15 atoms, 324 k-points, 199 bands, k·p interpolation between the k-points): 93 s on 16 vCPUs (Intel Xeon)."]}}